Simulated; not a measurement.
{"material": "Cu/W", "family": "boundaries between two metals", "design": {"metal": "Cu", "partner": "W"}, "subject": "The boundary between the closest-packed planes of two metals", "method": "The DFT code: r²SCAN with PAW at 420 eV and Gaussian smearing of 0.2 eV, extrapolated to none, with Fe, Co and Ni ferromagnetic. A periodic stack has five closest-packed layers of each metal, in the smallest cell of any rotation that matches within 3%, or else 5%. The learned potential PET-OMat picks the best of 16 translations and sets the stack's period, and DFT then relaxes the atoms. Co is fcc. The clean faces are slabs of eight layers.", "check_against_measurements": {"summary": "Seven pairs were compared with values from hot multilayers and particles: Ag/Ni (0.76 J/m² for epitaxial layers, Josell 1993, or 0.44, Lewis 2000, while ours is turned by 30°), Ag/Co and Ag/Fe (An 2002 and 2003), Al/Pb (Shi 2002), Cu/Co (Watanabe 2008), Cu/Fe (0.52 to 3.3, Monzen 2002 and others) and Cu/Mo (only the geometric mean of an estimate of 0.5 to 2.0, Yeom 2024). The change between two pairs was 0.19 J/m² off, against 0.51 for predicting no change, but for the two pairs that were measured lowest, ours were 4.0 and 2.1 times the values for the same planes. No pair with Au or an hcp metal was checked, and nor was the work of separation.", "properties": {"energy of the boundary between the two metals": {"bar": "missed, with an error of 0.58 in the logarithm of the ratio between two pairs, against a bar of 0.45 and 1.07 for predicting no change, though it met an easier bar of 0.30 J/m² in their difference", "least_change_taken_as_resolved": "0.3 J/m²"}}}, "limits": "The boundary is abrupt, clean and at 0 K, and whether the two metals would mix or react there isn't tested. Its rotation is the one that gives a small cell, which needn't be the lowest in energy, and a real film may choose another. The result is the mean of the stack's two boundaries.", "values": [{"property": "energy of the boundary between the two metals", "value": 1.336, "unit": "J/m²"}, {"property": "work of separation", "value": 3.778, "unit": "J/m²"}], "report": "Cu is fcc, with neighbours 2.529 Å apart in its (111) plane, whose clean face costs 1.57 J/m².\nW is bcc, with neighbours 2.744 Å apart in its (110) plane, whose clean face costs 3.55 J/m².\nThe joint's cell sets 9 Cu against 7 W in each of five layers. To fit, their closest-packed rows are turned 7° apart, and they share a mismatch of 2.6%. The learned potential PET-OMat found and first relaxed its structure, and r²SCAN in the DFT code relaxed its atoms further if its forces asked for that. The stack's period is the potential's, and DFT's stress corrects the energy for it.\nAt 0 K the boundary costs 1.34 J/m² over the equally strained crystals. Parting it into the two unstrained, clean faces takes 3.78 J/m².", "cells": [{"cell": "periodic stack of the two metals", "k_mesh": [8, 3, 2], "energy_eV": -662302.4051025904, "stress_GPa": [[-0.3314, -0.0184, 0.0237], [-0.0184, 4.0833, -0.0195], [0.0237, -0.0195, 0.0942]], "total_site_moment_bohr_magnetons": 0.0, "start_made_by": "relaxation in the learned potential PET-OMat", "start_angstrom": {"symbols": ["Cu", "Cu", "Cu", "Cu", "Cu", "Cu", "Cu", "Cu", "Cu", "Cu", "Cu", "Cu", "Cu", "Cu", "Cu", "Cu", "Cu", "Cu", "Cu", "Cu", "Cu", "Cu", "Cu", "Cu", "Cu", "Cu", "Cu", "Cu", "Cu", "Cu", "Cu", "Cu", "Cu", "Cu", "Cu", "Cu", "Cu", "Cu", "Cu", "Cu", "Cu", "Cu", "Cu", "Cu", "Cu", "W", "W", "W", "W", "W", "W", "W", "W", "W", "W", "W", "W", "W", "W", "W", "W", "W", "W", "W", "W", "W", "W", "W", "W", "W", "W", "W", "W", "W", "W", "W", "W", "W", "W", "W"], "cell": [[4.431014, 0.0, 0.0], [2.215507, 11.236054, 0.0], [1.377946, -0.001418, 21.711323]], "positions": [[4.420266, 10.09433, -0.028568], [3.817094, 8.83687, 2.079841], [3.069217, 7.607306, 4.179233], [4.44098, 10.127753, 6.18427], [3.792213, 8.868158, 8.278175], [4.733678, 7.612085, -0.021797], [3.876711, 6.362283, 2.091317], [3.067808, 5.115531, 4.177659], [4.552244, 7.616385, 6.252119], [4.003841, 6.360885, 8.385692], [4.726088, 5.112347, -0.017839], [3.813341, 3.886192, 2.077075], [3.007507, 2.613607, 4.108107], [4.548942, 5.105784, 6.249831], [3.778007, 3.855629, 8.274367], [4.409857, 2.629678, -0.034238], [3.715991, 1.370165, 2.011662], [2.990569, 0.121228, 4.089607], [4.43719, 2.595731, 6.182998], [3.506821, 1.370629, 8.319326], [2.374967, 8.854236, 0.009832], [1.646853, 7.594362, 2.094563], [0.862082, 6.361606, 4.187215], [2.283471, 8.876598, 6.216264], [1.728318, 7.622897, 8.346559], [2.573412, 6.361728, -0.053564], [1.644709, 5.129484, 2.094691], [0.824556, 3.865351, 4.145626], [2.354827, 6.361045, 6.26633], [1.718277, 5.099686, 8.340489], [2.363235, 3.870496, 0.009432], [1.53815, 2.628393, 2.038682], [0.774374, 1.366183, 4.089076], [2.278213, 3.845332, 6.213239], [1.395989, 2.615181, 8.273073], [2.079115, 1.376412, -0.101754], [1.501761, 0.116419, 2.013076], [0.79405, -1.126713, 4.11079], [2.191359, 1.359236, 6.182111], [1.296505, 0.116284, 8.316029], [-0.131768, 0.110161, -0.098398], [-0.673685, -1.142315, 2.04172], [-1.388406, -2.378693, 4.148697], [-0.023039, 0.129046, 6.181867], [-0.806981, -1.12797, 8.270027], [9.270755, 14.370542, 10.540192], [7.050426, 14.370517, 12.757176], [9.265176, 14.371059, 14.991149], [7.051243, 14.372927, 17.223951], [9.272273, 14.371855, 19.436042], [7.077297, 12.766844, 10.54661], [4.843414, 12.765978, 12.754147], [7.054778, 12.765932, 14.987783], [4.843943, 12.767195, 17.217794], [7.076881, 12.767969, 19.413859], [4.860618, 11.161327, 10.545705], [2.627585, 11.160953, 12.754093], [4.839018, 11.160489, 14.988155], [2.628021, 11.159851, 17.218307], [4.860373, 11.161454, 19.414995], [9.22964, 17.582247, 10.574521], [7.034294, 17.581592, 12.768408], [9.255284, 17.581385, 14.997725], [7.035147, 17.581685, 17.23107], [9.229317, 17.582277, 19.435845], [7.026803, 15.977086, 10.558354], [4.824066, 15.974989, 12.764035], [7.043006, 15.976051, 14.995739], [4.824949, 15.976942, 17.229562], [7.028173, 15.978069, 19.443143], [9.267662, 20.793365, 10.540788], [7.049518, 20.792772, 12.757785], [9.264596, 20.791548, 14.991659], [7.050175, 20.790366, 17.224687], [9.269866, 20.792969, 19.437677], [7.024598, 19.187426, 10.560307], [4.823279, 19.188365, 12.764646], [7.042577, 19.18652, 14.996111], [4.824082, 19.186508, 17.230036], [7.025995, 19.187004, 19.442312]]}, "relaxed_by_dft_angstrom": {"symbols": ["Cu", "Cu", "Cu", "Cu", "Cu", "Cu", "Cu", "Cu", "Cu", "Cu", "Cu", "Cu", "Cu", "Cu", "Cu", "Cu", "Cu", "Cu", "Cu", "Cu", "Cu", "Cu", "Cu", "Cu", "Cu", "Cu", "Cu", "Cu", "Cu", "Cu", "Cu", "Cu", "Cu", "Cu", "Cu", "Cu", "Cu", "Cu", "Cu", "Cu", "Cu", "Cu", "Cu", "Cu", "Cu", "W", "W", "W", "W", "W", "W", "W", "W", "W", "W", "W", "W", "W", "W", "W", "W", "W", "W", "W", "W", "W", "W", "W", "W", "W", "W", "W", "W", "W", "W", "W", "W", "W", "W", "W"], "cell": [[4.431014, 0.0, 0.0], [2.215507, 11.236054, 0.0], [1.377946, -0.001418, 21.711323]], "positions": [[4.414839, 10.094062, -0.008589], [3.819439, 8.834759, 2.092472], [3.076547, 7.605597, 4.185483], [4.437244, 10.129542, 6.169598], [3.795141, 8.865536, 8.253634], [4.751033, 7.618054, 0.006162], [3.888829, 6.36333, 2.107335], [3.074718, 5.117389, 4.183686], [4.567122, 7.616216, 6.246204], [4.019013, 6.359447, 8.369308], [4.739905, 5.107938, 0.010869], [3.813056, 3.889929, 2.09044], [3.003743, 2.612511, 4.102668], [4.563664, 5.104394, 6.242722], [3.780864, 3.85627, 8.248951], [4.400127, 2.632132, -0.014984], [3.699912, 1.371239, 2.013833], [2.983228, 0.122565, 4.082144], [4.433235, 2.592175, 6.167023], [3.488591, 1.371884, 8.290995], [2.381344, 8.858369, 0.038253], [1.656736, 7.593684, 2.110458], [0.871453, 6.361752, 4.194238], [2.290047, 8.877794, 6.205648], [1.739878, 7.625096, 8.329759], [2.593632, 6.362373, -0.025353], [1.65312, 5.132435, 2.111038], [0.826342, 3.865641, 4.146849], [2.371604, 6.360572, 6.265039], [1.729897, 5.095503, 8.323516], [2.364615, 3.86789, 0.037878], [1.526532, 2.630267, 2.047467], [0.766737, 1.364857, 4.081362], [2.28436, 3.842553, 6.200997], [1.386779, 2.618856, 8.244204], [2.06418, 1.378991, -0.085928], [1.486295, 0.116686, 2.015303], [0.791009, -1.125772, 4.105737], [2.182276, 1.357796, 6.165048], [1.278021, 0.11169, 8.288144], [-0.145024, 0.108706, -0.082125], [-0.683268, -1.14278, 2.050082], [-1.385874, -2.379124, 4.150649], [-0.031949, 0.128768, 6.165009], [-0.816616, -1.133495, 8.241884], [9.269565, 14.371205, 10.511803], [7.049463, 14.370957, 12.747613], [9.264117, 14.37192, 14.990739], [7.050264, 14.37282, 17.232386], [9.271695, 14.373128, 19.461919], [7.076204, 12.767149, 10.51592], [4.842375, 12.766786, 12.744802], [7.053681, 12.766886, 14.986317], [4.843248, 12.767192, 17.222852], [7.077175, 12.766358, 19.434681], [4.859708, 11.162367, 10.515264], [2.62644, 11.161801, 12.744898], [4.837799, 11.160865, 14.986554], [2.62726, 11.159706, 17.223428], [4.860555, 11.159814, 19.436082], [9.22931, 17.582727, 10.554867], [7.033533, 17.582142, 12.763842], [9.254609, 17.581828, 14.999479], [7.034411, 17.581506, 17.240515], [9.229856, 17.581082, 19.467414], [7.025999, 15.975692, 10.536111], [4.823208, 15.975402, 12.757378], [7.042166, 15.976183, 14.996884], [4.824078, 15.976892, 17.239668], [7.028017, 15.976298, 19.474356], [9.267466, 20.794631, 10.512915], [7.048671, 20.793741, 12.748254], [9.263535, 20.791959, 14.991319], [7.049288, 20.790295, 17.233312], [9.269203, 20.789105, 19.464027], [7.024487, 19.189696, 10.538844], [4.822597, 19.189107, 12.758238], [7.041875, 19.187652, 14.997292], [4.823353, 19.186192, 17.239923], [7.02595, 19.185915, 19.473876]]}}], "run_times": ["r²SCAN equation of state in the DFT code, 2 runs (1 atoms): 12 to 16 s each on 16 vCPUs (Intel Xeon).", "search for the joint's structure with the learned potential PET-OMat (80 atoms): 55 s on 16 vCPUs (AMD EPYC).", "r²SCAN relaxation, 3 runs (8 to 80 atoms): 19 to 413 s each on 16 vCPUs (AMD EPYC, Intel Xeon).", "r²SCAN energy of the strained crystal, 4 runs (1 atoms): 12 to 34 s each on 16 vCPUs (AMD EPYC, Intel Xeon)."]}